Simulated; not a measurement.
{"formula": "RhPTe", "space_group": "Pbca", "property": "band gap", "method": {"name": "HSE06, without phonons or spin–orbit coupling, but for the values that name the coupling", "program": "dft", "known_error": "In our tests on 13 compounds of Ru, Rh or Os without moments, to which it gave under 2.3 eV, HSE06's gap was always wider than the measured one, by 0.35 eV on average."}, "notes": ["HSE06's band edges were sought on its k-mesh, at points where the ground state's bands lie at or near their edges, and where its own levels pointed to a narrower gap. So a place that symmetry doesn't fix is usually taken from those bands, and is only rough.", "The change that spin–orbit coupling makes to the gap is from HSE06 made self-consistent with it.", "Coordinates of k are in the reciprocal axes of the conventional cell."], "caution": "The crystal's structure or ground state is in some doubt; see the notes after the results.", "values": {"band_gap_eV": 1.08, "gap_type": "indirect", "valence_top_at": "near k = (0, 0.36, 0.21)", "conduction_bottom_at": "Γ", "least_direct_gap_eV": 1.44, "least_direct_gap_at": "near k = (0, 0.33, 0.11)", "band_gap_with_spin_orbit_eV": 1.07, "least_direct_gap_with_spin_orbit_eV": 1.41}, "structure": {"cell": {"a": 6.067, "b": 6.173, "c": 12.196}, "sites": [["Rh", "8c", 0.0211, 0.1771, 0.1145], ["P", "8c", 0.1272, 0.6769, 0.5632], ["Te", "8c", 0.1165, 0.0725, 0.3258]], "relaxed_in": "r²SCAN", "starting_structure": "a calculated one from the Alexandria database"}, "ground_state": {"method": "r²SCAN", "program": "dft", "energy_above_hull_meV_per_atom": 0, "band_gap_eV": 0.75, "band_gap_with_spin_orbit_eV": 0.74, "magnetic_order": "none"}, "notes_on_the_results": {"notes": ["The remaining notes are on the crystal's structure and ground state.", "Learned potentials relaxed some other structures of this formula and put them higher, and DFT didn't calculate them, so one may still be lower."]}, "run_times": {"this_property": ["HSE06 single point with band energies (24 atoms, 75 k-points, bands at 12 k-points): 65 s on 32 vCPUs (AMD EPYC).", "HSE06 single point with band energies (24 atoms, 8 k-points, bands at 2 k-points): 20 s on 16 vCPUs (AMD EPYC).", "HSE06 single point (24 atoms, 75 k-points): 40 s on 32 vCPUs (AMD EPYC).", "HSE06+SOC single point with band energies (24 atoms, 8 k-points, bands at 2 k-points): 2.5 min on 32 vCPUs (Intel Xeon).", "Together these used 2.3 vCPU-hours."]}}